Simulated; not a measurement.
{"formula": "C12H4Br4O2", "space_group": "P2_1/c", "property": "spin–orbit splittings at the band edges", "method": {"name": "r²SCAN with spin–orbit coupling", "program": "dft", "known_error": "In our tests on 11 semiconductors with no atom heavier than tellurium, r²SCAN's split-off energies were typically 5% under the measured ones (in Carrier and Wei, arXiv:cond-mat/0403409), while its gaps are usually too narrow, and its spin splittings have had only one test against measurement (Sakano et al., arXiv:1205.3005)."}, "notes": ["The bands, and so the gap, were made self-consistent with spin–orbit coupling, with no atom moved.", "The crystal has an inversion, which with time reversal keeps every level twofold, so no band's spins are split.", "Coordinates of k are in the reciprocal axes of the conventional cell."], "caution": "The crystal's structure or ground state is in some doubt; see the notes after the results.", "structure": {"cell": {"a": 4.842, "b": 10.615, "c": 12.567, "beta": 104.23}, "sites": [["C", "4e", 0.0252, 0.0338, 0.3545], ["C", "4e", 0.0571, 0.5417, 0.0436], ["C", "4e", 0.0717, 0.618, 0.2268], ["C", "4e", 0.2556, 0.6385, 0.0325], ["C", "4e", 0.2688, 0.7207, 0.2189], ["C", "4e", 0.3548, 0.7216, 0.1147], ["H", "4e", 0.1685, 0.5394, 0.8414], ["H", "4e", 0.3222, 0.6492, 0.957], ["O", "4e", 0.3532, 0.7015, 0.7916], ["Br", "4e", 0.056, 0.1113, 0.1436], ["Br", "4e", 0.3947, 0.1486, 0.9015]], "relaxed_in": "r²SCAN+rVV10", "starting_structure": "a measured one from the Crystallography Open Database"}, "values": {"r²SCAN_gap_without_the_coupling_eV": 1.04, "r²SCAN_gap_with_the_coupling_eV": 1.04, "valence_top_at": "near k = (0.5, 0.42, 0)", "conduction_bottom_at": "Γ", "valence_spin_splitting_meV": 0, "valence_spin_splitting_coefficient_α_eV_Å": 0, "conduction_spin_splitting_meV": 0, "conduction_spin_splitting_coefficient_α_eV_Å": 0}, "ground_state": {"method": "r²SCAN+rVV10", "program": "dft", "energy_above_hull_meV_per_atom": 312, "magnetic_order": "none"}, "notes_on_the_results": {"notes": ["Without the coupling, neither edge is a threefold level that lies clear of the other bands, so no split-off energy is given.", "The remaining notes are on the crystal's structure and ground state.", "In our tests on crystals of molecules, so narrow a gap in r²SCAN+rVV10 was typically 25 to 40% narrower than HSE06's, which may itself be too narrow."]}, "run_times": {"this_property": ["r²SCAN single point, 2 runs (44 atoms): 8 s (20 k-points) and 12 s (72 k-points) on 16 vCPUs.", "r²SCAN single point with band energies, 3 runs (44 atoms, 20 k-points): from 6 s (bands at 10 k-points) to 18 s (bands at 69 k-points) on 16 vCPUs (AMD EPYC), summing to 38 s.", "r²SCAN+SOC single point with band energies (44 atoms, 20 k-points, with a search for the band edges over many further k-points): 31 s on 16 vCPUs (Intel Xeon).", "Together these used 24 vCPU-minutes."]}}